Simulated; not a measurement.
{"formula": "Pb3Bi(PO4)3", "space_group": "Cc", "property": "relaxed structure and ground state", "method": {"name": "r²SCAN+D4", "program": "dft", "in_general": "The crystal is relaxed with density functional theory in a plane-wave PAW code, using r²SCAN+D4, with spin. That is r²SCAN, a meta-GGA functional, with the D4 correction for dispersion forces. DFT starts from a learned potential's guess (PET-MAD or PET-OMat) where that lies near the starting structure, and from the starting structure too where the guess goes far. A few collinear magnetic orders are tried wherever a moment survives, and the relaxation keeps the starting symmetry unless such an order lowers it. All this is at 0 K, for perfectly ordered crystals, without zero-point energy, spin–orbit coupling or a Hubbard U. D4 adds an attraction between pairs of atoms, whose strength goes by their elements, their numbers of neighbours and their estimated charges, and a term for triples. For many elements the pairs' strength can change abruptly with the number of neighbours, which put steps of up to 40 meV per atom in the energies of their measured crystals as we scaled the cells. Such steps turned up with Be, Na, Mg, K, Ca, Cr, Mn, Fe, Co, Ni, Rb, Sr, Tc, Ru, Pd, In, Sn, Cs, Ba, Eu, Re, Os, Tl and Pb, though seldom with some of them. Smaller ones, of up to about 7 meV per atom, also turned up with some of the other elements, most often Mo and W.", "caveats": ["Spin–orbit coupling, which is left out, may narrow this gap. In our tests on 266 insulators with bismuth, pooled over methods from PBE and r²SCAN to hybrids and G₀W₀, it took 0.45 eV off the gap in the median, and up to 1.7.", "The real crystal is cubic, with Pb and Bi mixed on one site. This is an ordered model of it."]}, "notes": ["The dispersion term of r²SCAN+D4 can change abruptly with an atom's number of neighbours. As we scaled measured crystals' cells, this put steps of up to 13 meV per atom in the energies of some with Pb. We didn't check this crystal or its elements' references for such a step. One could make its cell and energy wrong."], "structure": {"cell": {"a": 10.425, "b": 14.713, "c": 9.007, "beta": 125.24}, "sites": [["Pb", "4a", 0, 0.0041, 0], ["Pb", "4a", 0.08, 0.43, 0.8601], ["Pb", "4a", 0.1097, 0.2526, 0.2063], ["Bi", "4a", 0.3322, 0.1688, 0.8562], ["P", "4a", 0.2498, 0.3699, 0.6081], ["P", "4a", 0.3146, 0.0613, 0.4848], ["P", "4a", 0.4464, 0.3094, 0.2252], ["O", "4a", 0.0466, 0.1268, 0.6931], ["O", "4a", 0.0788, 0.3448, 0.4478], ["O", "4a", 0.1566, 0.0756, 0.3023], ["O", "4a", 0.2539, 0.4039, 0.7716], ["O", "4a", 0.2713, 0.3343, 0.0994], ["O", "4a", 0.2923, 0.0724, 0.6404], ["O", "4a", 0.3051, 0.4449, 0.5387], ["O", "4a", 0.351, 0.2832, 0.6604], ["O", "4a", 0.3745, 0.0376, 0.0019], ["O", "4a", 0.4393, 0.1271, 0.5097], ["O", "4a", 0.4684, 0.2107, 0.1839], ["O", "4a", 0.5023, 0.319, 0.4241]], "relaxed_in": "r²SCAN+D4", "starting_structure": "a calculated one from the Materials Project", "before_relaxation": {"space_group": "Cc", "cell": {"a": 10.587, "b": 14.959, "c": 9.133, "beta": 125.32}, "sites": [["Pb", "4a", 0, 0.0028, 0], ["Pb", "4a", 0.0849, 0.427, 0.8633], ["Pb", "4a", 0.1113, 0.2498, 0.2033], ["Bi", "4a", 0.339, 0.1659, 0.8565], ["P", "4a", 0.2539, 0.3718, 0.611], ["P", "4a", 0.3186, 0.0629, 0.4808], ["P", "4a", 0.4476, 0.31, 0.2259], ["O", "4a", 0.0512, 0.1249, 0.7032], ["O", "4a", 0.0855, 0.3457, 0.4472], ["O", "4a", 0.168, 0.0782, 0.293], ["O", "4a", 0.2547, 0.4061, 0.771], ["O", "4a", 0.2728, 0.3321, 0.095], ["O", "4a", 0.2838, 0.076, 0.6251], ["O", "4a", 0.3099, 0.4476, 0.5456], ["O", "4a", 0.3568, 0.2863, 0.668], ["O", "4a", 0.3775, 0.0361, 0.0036], ["O", "4a", 0.448, 0.1262, 0.515], ["O", "4a", 0.4724, 0.2127, 0.1838], ["O", "4a", 0.4931, 0.3193, 0.42]]}}, "values": {"volume_Å3_per_atom": 14.85, "density_g_per_cm3": 6.57, "formation_energy_eV_per_atom": -2.115, "band_gap_eV": 4.32, "least_direct_gap_eV": 4.36, "magnetic_order": "none"}, "notes_on_the_results": {"notes": ["Relaxed Pb₃Bi(PO₄)₃: space group Cc, 38 atoms in the primitive cell, 14.85 Å³ per atom, 6.57 g/cm³", "Neighbours: Pb1 and Pb3 have 6 O at 2.35 to 2.78 Å [more O from 3.25 Å]. Pb2 has 6 O at 2.38 to 2.69 Å. Bi has 6 O at 2.21 to 2.53 Å. P1, P2 and P3 have 4 O at 1.53 to 1.56 Å. O1, O8 and O11 have 1 P at 1.55 Å, 1 Pb at 2.45 to 2.54 Å and 1 Bi at 2.50 to 2.53 Å. O2, O6 and O9 have 1 P at 1.56 Å, 1 Bi at 2.21 to 2.24 Å (P–O–Bi 143 to 146°) and 1 Pb at 2.69 to 2.78 Å. O3, O4 and O10 have 1 P at 1.53 Å and 2 Pb at 2.40 to 2.70 Å. O5, O7 and O12 have 1 P at 1.53 to 1.54 Å and 2 Pb (1 at 2.35 to 2.38 and 1 at 2.66 to 2.69 Å). The shortest Pb–Pb distance is 3.94 Å and Pb–Bi 3.98 Å.", "Formation energy: −2.115 eV per atom, from fcc Pb (space group Fm-3m), rhombohedral Bi (space group R-3m), black P (space group Cmce; measured enthalpies usually start from red P or else from white P, which lies higher) and O₂ molecules.", "Magnetism: no moments survive from a start with parallel spins.", "Band gap (r²SCAN+D4): 4.32 eV, indirect, from the zone-boundary point k = (1, 0, −0.5) to a point near k = (0.05, 0.59, 0.23). At their nearest, the two edges' k-points lie 0.27 Å⁻¹ apart. The least direct gap is 4.36 eV, at a point near k = (0.92, 0, −0.52). Spin–orbit coupling, which is left out, may narrow this gap. In our tests on 266 insulators with bismuth, pooled over methods from PBE and r²SCAN to hybrids and G₀W₀, it took 0.45 eV off the gap in the median, and up to 1.7. Here k is in the reciprocal axes of the conventional cell."]}, "run_times": {"this_calculation": ["The learned potential PET-MAD, first guess at the structure, which DFT may not use (38 atoms): 12 s on 4 vCPUs (Intel Xeon).", "r²SCAN+D4 single point, 2 runs (38 atoms): 20 s (4×4×4 k-mesh) and 53 s (3×3×3 k-mesh, spin-polarised) on 16 vCPUs.", "r²SCAN+D4 relaxation (38 atoms, 3×3×3 k-mesh, 6 steps): 43 s on 16 vCPUs (Intel Xeon).", "r²SCAN+D4 single point with band energies, 3 runs (38 atoms, 3×3×3 k-mesh): from 16 s (bands at 15 k-points) to 43 s (bands at 20 k-points) on 16 vCPUs, summing to 1.7 min.", "Together these used 58 vCPU-minutes."]}}